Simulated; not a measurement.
{"formula": "Lu7YO12", "space_group": "I2_12_12_1", "property": "Pockels effect", "method": {"name": "r²SCAN perturbation theory for χ⁽²⁾, the Raman tensors, the Born charges and the vibrations at Γ, in a clamped cell at 0 K and at low optical frequency", "program": "The DFT code, with our own scripts for combining those by Veithen, Gonze and Ghosez's formula", "known_error": "In our tests on ten bulk crystals with gaps over 1.5 eV in r²SCAN, a main entry was typically 16% from the measured one and 0.6 to 1.3 times it, but three or four times off against films of AlN and GaN, and other entries were rougher."}, "notes": ["r is in Voigt's notation, with x, y and z along a, b and c. Symmetry gives the entries that aren't listed, and all change sign in the inverted crystal.", "Each largest value is over all polarisations of the light and directions of the field. The field's sense, which isn't given, is the one that makes r positive, and its parts' signs follow that.", "A field E changes the refractive index n by −n³rE/2.", "A direction in square brackets is a lattice vector's.", "The remaining notes are on the crystal's structure and ground state.", "The gap in r²SCAN is typically 20 to 30% too narrow, by our tests."], "values": {"largest_r_pm_per_V": 0.13, "largest_n3r_pm_per_V": 0.97, "largest_n3r_over_the_permittivity_along_the_field_pm_per_V": 0.08, "of_the_largest_r": {"light_polarised": "along [101]", "field": "along b", "electrons_part_pm_per_V": 0.04, "ions_part_pm_per_V": 0.09, "clamped_permittivity_along_the_field": 12.6, "vibrations_that_give_most": [{"frequency_cm-1": 370, "part_pm_per_V": -0.09, "kinetic_energy": "95% on O"}, {"frequency_cm-1": 336, "part_pm_per_V": 0.06, "kinetic_energy": "95% on O"}, {"frequency_cm-1": 392, "part_pm_per_V": 0.06, "kinetic_energy": "94% on O"}]}, "r_pm_per_V": {"r52": -0.13, "r41": -0.07, "r63": -0.06}, "electrons_parts_pm_per_V": {"r52": -0.04, "r41": -0.04, "r63": -0.04}, "ions_parts_pm_per_V": {"r52": -0.09, "r41": -0.04, "r63": -0.02}, "refractive_indices_for_light_polarised": {"along a": 1.965, "along b": 1.963, "along c": 1.965}}, "structure": {"cell": {"a": 10.386, "b": 10.392, "c": 10.393}, "sites": [["Lu", "4a", 0.2159, 0, 0.25], ["Lu", "4a", 0.718, 0, 0.25], ["Lu", "4b", 0.25, 0.2831, 0], ["Lu", "4b", 0.25, 0.7843, 0], ["Lu", "4c", 0, 0.25, 0.2169], ["Lu", "8d", 0.0008, 0.4998, 0.4985], ["Y", "4c", 0, 0.25, 0.7176], ["O", "8d", 0.0972, 0.1418, 0.3698], ["O", "8d", 0.0993, 0.3604, 0.8722], ["O", "8d", 0.1296, 0.4019, 0.1426], ["O", "8d", 0.1312, 0.0945, 0.6393], ["O", "8d", 0.1413, 0.1302, 0.0976], ["O", "8d", 0.1431, 0.3704, 0.5971]], "relaxed_in": "r²SCAN", "starting_structure": "a guess, made by putting other elements into another crystal's structure, and relaxing or resizing it with learned potentials"}, "ground_state": {"method": "r²SCAN", "program": "dft", "energy_above_hull_meV_per_atom": 2, "magnetic_order": "none"}, "notes_on_the_results": {"notes": ["The electrons' response keeps r²SCAN's own gap, which is about 4.1 eV on its k-mesh, though a mesh can miss the band edges. The cell is clamped, as above its acoustic resonances, so the part that a piezoelectric strain adds is left out.", "The product n³r is largest for about the same light and field as r.", "The ratio of n³r to the clamped permittivity along the field is largest for about the same light and field as r."]}, "run_times": {"this_property": ["r²SCAN DFPT Raman tensors and χ⁽²⁾ with their ground state (40 atoms, 2×2×2 k-mesh, 3×3×3 k-mesh for the density and further k-points of its own for the field's response): 4.7 min on 16 vCPUs (Intel Xeon).", "r²SCAN DFPT Γ-point phonons, permittivity and Born charges with their ground state (40 atoms, 3×3×3 k-mesh, further k-points of its own for the field's response): 11 min on 16 vCPUs (Intel Xeon).", "Together these used 4.2 vCPU-hours."]}}